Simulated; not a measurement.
{"formula": "Ca2Rh5InGe2", "space_group": "P4/mbm", "property": "relaxed structure and formation energy", "method": {"name": "r²SCAN", "program": "dft", "known_error": "On alloys and other crystals with few anions or none in our tests, it missed measured formation enthalpies by 0.05 eV per atom and volumes by 1.5% on average. Its competing phases and elements may have used any of our builds. Put on one zero, their energies agreed within 0.13 meV per atom in nine of ten, but about one magnetic run in fifty ended in another state."}, "notes": ["A learned potential took the relaxation's first steps, and DFT finished it. No distortion of lower symmetry was looked for, except any that an order of spins or orbitals brings, so the crystal may be unstable against one.", "The hull is built from a list of measured and predicted phases of these elements, in the same method. Most of those were relaxed by a learned potential and then loosely by DFT, which in a few left the potential's cell as it was.", "In our tests the cohesive energies of 22 transition metals missed by 0.4 eV per atom on average, and a compound carries its elements' errors in proportion.", "The states at the Fermi level are averaged over about 0.1 eV.", "A label such as Rh1 counts that element's sites, in the structure's order.", "The formation energy is relative to fcc Ca, fcc Rh, tetragonal In and diamond Ge.", "Our list of phases has no other structure of this formula, so none was compared."], "structure": {"cell": {"a": 9.942, "c": 3.46}, "sites": [["Ca", "4g", 0.1734, 0.6734, 0], ["Rh", "2c", 0, 0.5, 0.5], ["Rh", "8j", 0.0685, 0.2115, 0.5], ["In", "2a", 0, 0, 0], ["Ge", "4g", 0.3748, 0.8748, 0]], "relaxed_in": "r²SCAN", "before_relaxation": {"source": "a calculated one from the Alexandria database", "space_group": "P4/mbm", "cell": {"a": 10.05, "c": 3.476}, "sites": [["Ca", "4g", 0.1734, 0.6734, 0], ["Rh", "2c", 0, 0.5, 0.5], ["Rh", "8j", 0.0682, 0.2109, 0.5], ["In", "2a", 0, 0, 0], ["Ge", "4g", 0.3745, 0.8745, 0]]}}, "values": {"formation_energy_eV_per_atom": -0.691, "energy_above_hull_meV_per_atom": 0, "cohesive_energy_eV_per_atom": 4.84, "band_gap_eV": 0.0, "states_at_fermi_level_per_eV_per_atom": 0.36, "unenhanced_sommerfeld_coefficient_mJ_per_K2_per_mol_of_atoms": 0.85, "density_g_per_cm3": 8.3, "volume_Å3_per_atom": 17.1, "magnetic_order": "none", "dimensions_of_bonding": 3, "is_polar": false, "nearest_neighbours_Å": {"Rh–Ge": 2.44, "Rh–In": 2.81, "Ca–Ge": 2.83}, "neighbours": {"Ca": "3 Ge (1 at 2.83 and 2 at 3.01 Å), 10 Rh (2 at 2.99, 4 at 3.12 and 4 at 3.18 Å) and 2 Ca at 3.46 Å", "Rh1": "4 Ge at 2.47 Å, 4 Rh at 2.95 Å and 4 Ca at 2.99 Å", "Rh2": "2 Ge at 2.44 Å (90° apart), 2 In at 2.81 Å, 4 Rh (1 at 2.95, 1 at 3.09 and 2 at 3.13 Å) and 4 Ca (2 at 3.12 and 2 at 3.18 Å)", "In": "8 Rh at 2.81 Å [cube]", "Ge": "6 Rh (4 at 2.44 and 2 at 2.47 Å) and 3 Ca (1 at 2.83 and 2 at 3.01 Å)"}, "shortest_distances_of_other_pairs_Å": {"In–In": 3.46, "Ge–Ge": 3.46, "Ca–In": 3.68, "In–Ge": 3.93}, "lowest_mixture_of_other_formulas": [{"formula": "Ca4Rh9Ge5", "space_group": "R-3m", "share_of_atoms": 0.66, "formation_energy_eV_per_atom": -0.743, "structure_is_by_analogy": true}, {"formula": "CaRh6In5", "space_group": "Cmmm", "share_of_atoms": 0.24, "formation_energy_eV_per_atom": -0.546, "structure_is_from": "Alexandria"}, {"formula": "Ca2Rh3Ge", "space_group": "R-3m", "share_of_atoms": 0.1, "formation_energy_eV_per_atom": -0.68, "structure_is_from": "OQMD"}], "energy_above_that_mixture_meV_per_atom": -2}, "notes_on_the_results": {"notes": ["The relaxed crystal is itself among the listed phases, one from Alexandria.", "No lower state came from starting with parallel spins."]}, "run_times": {"relaxation_and_ground_state": ["The learned potential PET-MAD, first guess at the structure, which DFT may not use (20 atoms): 18 s on 4 vCPUs (AMD EPYC).", "r²SCAN single point, 4 runs (20 atoms): from 26 s (90 k-points, light settings) to 55 s (90 k-points, spin-polarised, light settings) on 4 vCPUs (Intel Xeon), summing to 3.0 min.", "r²SCAN single point (20 atoms, 252 k-points): 9 s on 16 vCPUs (AMD EPYC).", "r²SCAN relaxation, 2 runs (20 atoms): 13 s (108 k-points, 5 steps) and 30 s (252 k-points, 4 steps) on 16 vCPUs.", "r²SCAN single point with band energies (20 atoms, 126 k-points, bands at 96 k-points): 22 s on 16 vCPUs (AMD EPYC).", "Together these used 33 vCPU-minutes."]}}